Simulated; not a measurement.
{"formula": "Ti2Te", "space_group": "I4/mmm", "property": "optical response and colour of a metal", "method": {"name": "r²SCAN", "program": "dft", "known_error": "In our tests on 21 metals, its reflectance near 633 nm missed the measured one by 4 percentage points in the median, but by 19 to 28 in copper, TiN and AuAl₂, and in an earlier test by 38 in VN."}, "notes": ["The spectrum is that of independent particles, without local fields or spin–orbit coupling. The free electrons' damping isn't calculated, but taken as 0.1 eV. The transitions between bands are smeared by 0.1 eV, and their lifetimes, which would smooth peaks and dips, are left out.", "A reflectance is a flat surface's at normal incidence, and the colour is that of its mirror reflection in daylight. They and ε are means over polarisations. The film is free-standing and has that mean ε, and the sunlight is AM1.5G. The sphere is far smaller than the wavelength, and a value for a range is a mean over photon energy. The dip is the lowest clear local minimum from 390 to 750 nm, and its place is only rough.", "The lowest plasmon is taken as the first energy at which ε₁ rises through zero with an ε₂ under 2, or under 5 if that zero is sharp. The strongest peak of energy loss can lie far higher. Over 8 eV ε₁ often grazes zero, so the plasmon can be many eV wide, and another zero could have counted. Its energy hasn't been tested against measurement."], "caution": "The crystal's structure or ground state is in some doubt; see the notes after the results.", "values": {"unscreened_plasma_energy_of_free_electrons_eV": 4.31, "least_unscreened_plasma_energy_over_polarisations_eV": 4.05, "polarisation_of_plasmon_and_onset": "along c", "lowest_plasmon_eV": 18.83, "interband_onset_eV": null, "reflectance_percent": {"450 nm": 56, "550 nm": 50, "633 nm": 55, "650 nm": 55}, "permittivity_at_633_nm": {"ε1": 4.3, "ε2": 25}, "dip_in_reflectance": {"wavelength_nm": 550, "reflectance_percent": 50}, "interband_ε2": {"0.5 eV": 26, "0.75 eV": 20, "1 eV": 16, "1.25 eV": 22, "1.5 eV": 24, "2 eV": 23, "3 eV": 19, "5 eV": 7.3}, "colour_CIELAB": {"L*": 77, "a*": 3, "b*": -3, "C*": 5}, "sunlight_absorbed_by_an_opaque_piece_percent": 46, "daylight_through_a_10_nm_film_percent": 21, "width_of_hyperbolic_range_eV": 0.0, "absorption_of_a_small_sphere_in_water_um2_per_um3": {"400 to 700 nm": 11, "700 to 1350 nm": 4.6}, "mean_interband_ε2_from_800_to_2500_nm": 21}, "structure": {"cell": {"a": 3.535, "c": 8.757}, "sites": [["Ti", "4e", 0, 0, 0.3316], ["Te", "2a", 0, 0, 0]], "relaxed_in": "r²SCAN", "starting_structure": "a calculated one from the Open Quantum Materials Database"}, "ground_state": {"method": "r²SCAN", "program": "dft", "energy_above_hull_meV_per_atom": 139, "magnetic_order": "none"}, "notes_on_the_results": {"notes": ["The free electrons' plasma energy is 4.31 eV (4.0 across c and 4.8 along c). The plasmon is given for light polarised along c, where the crystal conducts best. That polarisation's ε₁ first rises through zero at 0.93 eV, but with an ε₂ of 23 that is too damped to count as a plasmon. The lowest zero that is sharp, or has little loss, is the plasmon at 18.83 eV.", "Up to 8 eV, the mean ε₂ of the transitions between bands has local peaks of 25 at 1.8 eV, 23 at 2.6 eV and 10 at 6.0 eV. For light polarised along c, the ε₂ of the transitions between bands is already over 1 at 0.3 eV, the lowest energy that is looked at, so no onset is given. A clear window, in which it stays under 1 just above the plasmon, is looked for only where the plasmon lies under 5 eV.", "At 633 nm, by axis, ε is 8.5 + 22i across c and −4.3 + 29i along c. Depending on the polarisation, it reflects 51% across c and 62% along c, a contrast of 11 points.", "Between 0.5 and 5 eV, a small sphere of it in water absorbs with its most prominent peak at 4.56 eV, where its cross-section for each volume is 64 μm² per μm³ and ε is −0.90 + 6.4i for the polarisation that absorbs most. The sphere's plasmon needs ε₁ near −3.5 and a small ε₂.", "From 2.42 eV to 3.17 eV, ε₁ is negative for one polarisation and positive for another, and that is the widest of several such stretches. But to count as hyperbolic it has to be larger in size than ε₂ in both, and no such range is 0.05 eV wide. Within that stretch it comes nearest at 2.72 eV, where ε is 4.1 + 23i across c and −4.4 + 24i along c.", "The remaining notes are on the crystal's structure and ground state.", "Another structure of this formula, one built by analogy with a form of Hf₂Te, in space group C2/m, lies 105 meV per atom below the crystal."]}, "run_times": {"this_property": ["r²SCAN single point with independent-particle optics (3 atoms, 1,125 k-points, 49 bands, k·p interpolation between the k-points): 25 s on 4 vCPUs (AMD EPYC)."]}}